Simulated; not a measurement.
{"formula": "KLiS", "space_group": "P6_3/mmc", "property": "refractive index and optical absorption", "method": {"name": "r²SCAN by independent particles, moved to HSE06's gap, without excitons, local fields, phonons or spin–orbit coupling", "program": "dft", "known_error": "In our tests on 54 crystals with direct gaps over 1.2 eV, it missed the refractive index measured below the gap by 3% on average, while Abbe numbers were about a quarter too high, and absorption near the edge was often only half the measured."}, "notes": ["The onsets share the error of HSE06's gap. In our tests on 150 semiconductors to which it gave 1 to 4 eV, HSE06 missed the measured gap by 0.3 eV on average, and was up to about 1 eV too narrow in ionic ones.", "The remaining notes are on the crystal's structure and ground state.", "A real form can lie above another if it is made at high pressure or temperature. DFT can also misrank two forms, as r²SCAN puts rutile above anatase, and hcp Co above bcc.", "The gap in r²SCAN is typically 20 to 30% too narrow, by our tests."], "caution": "The crystal's structure or ground state is in some doubt; see the notes after the results.", "values": {"refractive_index_at_long_wavelengths": 1.85, "electronic_permittivity": 3.43, "refractive_index_at_589_nm": 1.91, "refractive_index_at_589_nm_by_polarisation": {"across c": 1.88, "along c": 1.96}, "birefringence_at_long_wavelengths": 0.061, "birefringence_at_589_nm": 0.078, "abbe_number": 20, "onset_of_direct_absorption_at_1_per_μm_eV": 3.93, "onset_above_band_gap_eV": 0.11, "onset_of_direct_absorption_at_10_per_μm_eV": 4.96, "direct_absorption_at_589_nm_per_μm": 0, "efficiency_of_an_ideal_solar_cell_0.5_μm_thick_by_direct_absorption_percent": 0.1}, "structure": {"cell": {"a": 4.194, "c": 8.953}, "sites": [["K", "2a", 0, 0, 0], ["Li", "2c", "1/3", "2/3", 0.25], ["S", "2d", "1/3", "2/3", 0.75]], "relaxed_in": "r²SCAN", "starting_structure": "a calculated one from the Materials Project"}, "ground_state": {"method": "r²SCAN", "program": "dft", "energy_above_hull_meV_per_atom": 51, "magnetic_order": "none"}, "notes_on_the_results": {"notes": ["Every transition is moved up by 0.46 eV, which makes the least direct gap 3.83 eV, as in HSE06. That is also its band gap.", "The transition across r²SCAN's least direct gap, at Γ, is allowed: its Kane energy 2|p|²/m is 1.95 eV, as a mean over polarisations (2.9 across c and 0.00 along c). That is summed over the 2 transitions within about 0.03 eV of the lowest.", "Some polarisation reaches 1 per μm at 3.87 eV, and at 4.19 eV all of them do, a spread of 0.31 eV. By axis, it is first reached at 3.87 eV across c and 4.19 eV along c.", "Up to 11 eV, the mean ε₂, smoothed by 0.1 eV, has peaks of 6.5 at 5.7 eV, 7.6 at 6.8 eV and 4.1 at 9.3 eV.", "The remaining notes are on the crystal's structure and ground state.", "The crystal lies 51 meV per atom above another structure of this formula, one from the Materials Project in space group P4/nmm."]}, "run_times": {"this_property": ["HSE06 single point with band energies (6 atoms, 75 k-points, bands at 4 k-points): 12 s on 16 vCPUs (AMD EPYC).", "r²SCAN single point with independent-particle optics (6 atoms, 196 k-points, 45 bands, k·p interpolation between the k-points): 19 s on 4 vCPUs (AMD EPYC).", "r²SCAN single point with independent-particle optics (6 atoms, 196 k-points, 1 k-point for the optics, 13 empty bands): 5 s on 4 vCPUs (AMD EPYC).", "Together these used 4.8 vCPU-minutes."]}}